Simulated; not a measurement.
{"formula": "FrY(CO3)2", "space_group": "C2/c", "property": "spin–orbit splittings at the band edges", "method": {"name": "r²SCAN with spin–orbit coupling", "program": "dft", "known_error": "In our tests on 11 semiconductors with no atom heavier than tellurium, r²SCAN's split-off energies were typically 5% under the measured ones (in Carrier and Wei, arXiv:cond-mat/0403409), while its gaps are usually too narrow, and its spin splittings have had only one test against measurement (Sakano et al., arXiv:1205.3005)."}, "notes": ["The bands, and so the gap, were made self-consistent with spin–orbit coupling, with no atom moved.", "The crystal has an inversion, which with time reversal keeps every level twofold, so no band's spins are split.", "Coordinates of k are in the reciprocal axes of the conventional cell.", "The remaining notes are on the crystal's structure and ground state.", "Nearly all the compounds of Fr from which the hull is built are copies of like elements' compounds, so a missing competing phase is likelier than usual.", "The gap in r²SCAN is typically 20 to 30% too narrow, by our tests."], "structure": {"cell": {"a": 9.121, "b": 9.204, "c": 7.478, "beta": 111.34}, "sites": [["Fr", "4e", 0, 0.0926, 0.25], ["Y", "4e", 0, 0.591, 0.25], ["C", "8f", 0.2167, 0.3674, 0.2298], ["O", "8f", 0.0843, 0.3784, 0.0838], ["O", "8f", 0.1789, 0.2259, 0.7627], ["O", "8f", 0.2335, 0.4571, 0.3676]], "relaxed_in": "r²SCAN", "starting_structure": "a guess, made by putting other elements into another crystal's structure, with its cell estimated from like compounds, by learned potentials and a fit to DFT's volumes"}, "values": {"r²SCAN_gap_without_the_coupling_eV": 4.75, "r²SCAN_gap_with_the_coupling_eV": 4.74, "valence_top_at": "zone-boundary point k = (0, 1, 0)", "conduction_bottom_at": "zone-boundary point k = (0, 1, 0)", "valence_spin_splitting_meV": 0, "valence_spin_splitting_coefficient_α_eV_Å": 0, "conduction_spin_splitting_meV": 0, "conduction_spin_splitting_coefficient_α_eV_Å": 0}, "ground_state": {"method": "r²SCAN", "program": "dft", "energy_above_hull_meV_per_atom": 0, "magnetic_order": "none"}, "notes_on_the_results": {"notes": ["Without the coupling, neither edge is a threefold level that lies clear of the other bands, so no split-off energy is given."]}, "run_times": {"this_property": ["r²SCAN+SOC single point with band energies (20 atoms, 36 k-points, with a search for the band edges over many further k-points): 4.7 min on 16 vCPUs (Intel Xeon)."]}}